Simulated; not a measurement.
{"formula": "InGaSb2", "space_group": "I-42d", "property": "Seebeck coefficient against doping and temperature", "of": {"carriers": "electrons"}, "method": {"name": "Boltzmann equation at a constant relaxation time, on r²SCAN's bands with spin–orbit coupling and without rVV10", "program": "The DFT code and BoltzTraP2 26.3.1", "known_error": "In our tests on six undoped semimetals at 300 K, it had the wrong sign in four, and missed the measured coefficients by 9 to 177 μV/K. In later tests with the DFT code on ScAs and WSi₂, whose bands overlap by over 1 eV, it had the right signs, and missed their small coefficients by up to 7 μV/K. In our tests on 18 doped crystals with gaps under 1 eV in r²SCAN, it missed 76 measured coefficients by 24 μV/K in the median, and nine in ten by under 100."}, "notes": ["BoltzTraP2 interpolated the bands from 146 k-points that symmetry leaves distinct, and misses further points near the edges by about 3 meV.", "The undoped values hang on the gap, and the coefficient above all on the assumption that electrons and holes have the same relaxation time. At 300 K they hold only for a perfect crystal, since a real one's defects can outnumber so few carriers.", "Each mass is that of one parabolic band with as many electrons and the same conductivity or Seebeck coefficient. Those are of the electrons alone, and count the undoped crystal's own among them.", "The values without an axis are for grains of all orientations side by side.", "While one sign of carrier conducts, the coefficient depends on how the relaxation time changes with energy, and not on its length. The second set of values has scattering in proportion to the density of states, which in doped crystals missed measurements by more, nearly always falling short, and sometimes had the wrong sign.", "Doping only moves the Fermi level in the static crystal's bands, which is crude at 10²¹ per cm³. Phonon drag and polarons are left out, and whether the crystal can be so doped or so heated isn't calculated.", "The remaining notes are on the crystal's structure and ground state.", "The ground state's two gaps alone don't show whether spin–orbit coupling has inverted the bands.", "With spin–orbit coupling a gap in r²SCAN+rVV10 is usually too narrow, unless the bands are inverted, so it needn't be nearer the real one than the gap without."], "caution": "Some of these results are doubtful; see the notes after them.", "values": {"net_doping_per_cm3": [1e+18, 1e+19, 1e+20, 1e+21], "seebeck_coefficient_microvolt_per_K": {"300 K": [-61, -65, null, null], "600 K": [-117, -145, null, null], "900 K": [-146, -213, -170, null]}, "seebeck_coefficient_with_scattering_by_density_of_states_microvolt_per_K": {"300 K": [10, 52, null, null], "600 K": [-13, 37, null, null], "900 K": [-26, 17, 56, null]}, "seebeck_coefficient_by_axis_microvolt_per_K": {"a": {"300 K": [-61, -69, null, null], "600 K": [-120, -151, null, null], "900 K": [-153, -219, -169, null]}, "c": {"300 K": [-61, -56, null, null], "600 K": [-113, -132, null, null], "900 K": [-131, -200, -172, null]}}, "conductivity_over_relaxation_time_1e18_per_ohm_m_s": {"300 K": [0.82, 3.5, null, null], "600 K": [0.84, 3.2, null, null], "900 K": [1.4, 2.9, 18, null]}, "conductivity_over_relaxation_time_by_axis_1e18_per_ohm_m_s": {"a": {"300 K": [0.82, 3.6, null, null], "600 K": [0.84, 3.2, null, null], "900 K": [1.4, 3.0, 19, null]}, "c": {"300 K": [0.83, 3.4, null, null], "600 K": [0.84, 3.0, null, null], "900 K": [1.4, 2.7, 16, null]}}, "undoped_seebeck_coefficient_microvolt_per_K": {"300 K": -108, "600 K": -90, "900 K": -123}, "undoped_seebeck_coefficient_with_scattering_by_density_of_states_microvolt_per_K": {"300 K": -92, "600 K": -40, "900 K": -33}, "undoped_seebeck_coefficient_by_axis_microvolt_per_K": {"a": {"300 K": -108, "600 K": -91, "900 K": -130}, "c": {"300 K": -108, "600 K": -87, "900 K": -109}}, "undoped_conductivity_over_relaxation_time_1e18_per_ohm_m_s": {"300 K": 0.16, "600 K": 0.59, "900 K": 1.3}, "undoped_conductivity_over_relaxation_time_by_axis_1e18_per_ohm_m_s": {"a": {"300 K": 0.16, "600 K": 0.59, "900 K": 1.3}, "c": {"300 K": 0.16, "600 K": 0.59, "900 K": 1.3}}, "undoped_carriers_of_each_sign_per_cm3": {"300 K": 9.7e+16, "600 K": 7e+17, "900 K": 3e+18}, "fermi_level_above_the_conduction_band_bottom_eV": {"300 K": [0.18, 0.39, null, null], "600 K": [0.15, 0.33, null, null], "900 K": [0.15, 0.26, 0.49, null]}, "conductivity_mass_in_electron_masses": {"300 K": [0.034, 0.08, null, null], "600 K": [0.044, 0.089, null, null], "900 K": [0.079, 0.1, 0.16, null]}, "seebeck_mass_in_electron_masses": {"300 K": [0.021, 0.1, null, null], "600 K": [0.032, 0.13, null, null], "900 K": [0.1, 0.19, 0.53, null]}, "highest_power_factor_over_relaxation_time_1e10_W_per_m_K2_s": {"300 K": 8.6, "600 K": 29, "900 K": 54}, "doping_at_that_power_factor_per_cm3": {"300 K": 6e+19, "600 K": 8e+19, "900 K": 1e+20}, "seebeck_coefficient_at_that_power_factor_microvolt_per_K": {"300 K": -86, "600 K": -136, "900 K": -166}, "with_a_coefficient_of_at_least_100_microvolt_per_K": {"highest_power_factor_over_relaxation_time_1e10_W_per_m_K2_s": {"300 K": 0.34}, "doping_at_that_power_factor_per_cm3": {"300 K": 3e+17}, "seebeck_coefficient_at_that_power_factor_microvolt_per_K": {"300 K": -100}}, "gap_of_these_bands_eV": 0.07}, "structure": {"cell": {"a": 6.322, "c": 12.56}, "sites": [["In", "4a", 0, 0, 0], ["Ga", "4b", 0, 0, 0.5], ["Sb", "8d", 0.2729, 0.25, 0.125]], "relaxed_in": "r²SCAN+rVV10", "starting_structure": "a calculated one from the Alexandria database"}, "ground_state": {"method": "r²SCAN+rVV10", "program": "dft", "energy_above_hull_meV_per_atom": 5, "magnetic_order": "none"}, "notes_on_the_results": {"notes": ["The undoped crystal's own electrons and holes change the coefficient by 10 μV/K or more up to 10¹⁸ per cm³ at 600 K and up to 10¹⁹ at 900 K, and the second set's often at heavier doping and lower temperature too. Those values hang on the gap, and on giving electrons and holes the same relaxation time. r²SCAN usually makes a gap too narrow. HSE06 gives these bands a gap of 0.39 eV.", "The bands have a gap of 0.07 eV, against a gap of 0.28 eV without spin–orbit coupling. A narrow gap or an overlap can change much with the method, and these results with it.", "Within 0.3 eV of their bottom, the conduction bands have minima at Γ (one valley).", "A null Seebeck coefficient at one doping is where the Fermi level would lie over 0.5 eV beyond the gap, which wasn't calculated.", "The highest power factor is sought among the dopings of 10¹⁷ to 10²¹ per cm³ that give the coefficient the carriers' own sign, and leave the Fermi level within 0.5 eV of the gap. At 300, 600 and 900 K it is still rising at one of those limits. At 300 K its coefficient is under 100 μV/K in size, so the carriers' own conduction of heat would leave a poor thermoelectric.", "The remaining notes are on the crystal's structure and ground state.", "In r²SCAN+rVV10, a gap as narrow as this crystal's is often half the real one, or less."]}, "run_times": {"this_property": ["r²SCAN single point, 2 runs (8 atoms): 7 s (36 k-points) and 12 s (147 k-points) on 4 vCPUs (AMD EPYC).", "r²SCAN single point with band energies, 3 runs (8 atoms, 5×5×5 k-mesh): from 10 s (bands at 3 k-points) to 24 s (bands at 61 k-points) on 4 vCPUs (AMD EPYC), summing to 44 s.", "r²SCAN+SOC single point with band energies, 4 runs (8 atoms, 75 k-points): from 15 s (bands at 20 k-points) to 37 s (bands at 83 k-points) on 16 vCPUs (AMD EPYC), summing to 98 s.", "BoltzTraP2, band interpolation and Boltzmann transport (8 atoms, 10 bands, 146 irreducible k-points): 7 s on 4 vCPUs (Intel Xeon).", "BoltzTraP2, band interpolation and search for valleys (8 atoms, 10 bands, 146 irreducible k-points): 8 s on 4 vCPUs (Intel Xeon).", "Together these used 31 vCPU-minutes."]}}